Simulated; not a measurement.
{"material": "amorphous SiO₂/largely crystalline HfO₂ with an oxide layer of 50% P and 50% V, at 10.9×10¹⁴ cations/cm²", "family": "thinner and thicker dipole layers between amorphous silica and largely crystalline hafnia", "design": {"dopant": "P", "codopant": "V", "share": 50, "cations": 12}, "added_cations_1e14_per_cm2": {"P": 5.44, "V": 5.44}, "method": "Learned potentials made this structure. NEP89 quenched the two films, and PET-MAD relaxed them, and then, with every mass set to 25 u, melted the middle of the stack at 5000 K, held it at 3200 K for 4.5 ps, cooled it to 1400 K in 9 ps and then to 100 K, and relaxed it. r²SCAN at 500 eV (PAW, Γ point, dipole correction) then relaxed it for up to 12 steps, towards 0.12 eV/Å. Atoms tagged 0 stayed where the potentials put them, and those tagged 2 moved as one body. The undoped stacks' and crystalline oxides' values were calculated beforehand in the DFT code, with the same PAW files. A threshold shift is the vacuum step of a blank, which is the same stack with a layer of HfO₂, less this stack's. In trials with P alone, at eight cations a cell, no chain of bonds joined the silica to the hafnia in 3 of 16 cells. The shift of such a cell is that of two separate faces with the oxide between them, and not of a bonded gate stack. The blank's layer has as many cations as this one. What HSE06 adds to the blank is taken from a blank with eight. No cell was tested for whether bonds still join the silica to the hafnia.", "check_against_measurements": "At this dose the method failed its check. With La, Al and Y, mean shifts from the blank were 0.37 V off, where predicting no shift gives 0.29, though the three came out in the measured order. From the stack with no layer, which wasn't the check's zero, they were 0.20 V off. The measured values were interpolated or scaled from other doses, and the other elements and quantities are unchecked at this one. No measured shift was compared for P. No measured shift was compared for V.", "limits": "There is no silicon channel, gate metal or fixed charge, and the layer was put at the interface by hand. The potentials have no explicit long-range electrostatics. PET-MAD's energies favour large dipoles more than r²SCAN's do, so it probably exaggerates differences between layers. The slab's free faces can set its gap. The melt's height is fixed by an assumed volume for each oxide, which the added thickness mostly repeats.", "note": "This is one small glass. Its step scatters from glass to glass by 0.6 to 1.2 V, depending on the layer, so only the mean of many is a prediction. A state's shares are as the DFT code divides it among the atoms, and another division would give other shares.", "zero_of_the_shifts": "The blank only adds HfO₂ to HfO₂, which should shift nothing, yet its vacuum step lies 0.41 ± 0.05 V from that of the stack with no layer, for an unknown cause. So the zero of these shifts is unsure by about that much, and those from the blank were mostly more negative than the measured ones.", "r2SCAN": {"vacuum_step_hafnia_less_silica_eV": -0.238, "slab_gap_eV": 1.406, "highest_filled_state_shares": {"O": 0.96, "Si": 0.0, "Hf": 0.04, "V": 0.0, "P": 0.0}, "lowest_empty_state_shares": {"O": 0.3, "Si": 0.0, "Hf": 0.0, "V": 0.68, "P": 0.01}, "threshold_shift_V": -1.653, "largest_force_left_eV_per_angstrom": 0.1, "dopants": {"P": {"effective_coordination_number": 3.92, "oxygen_bond_angstrom": 1.536, "share_of_its_oxygens_on_Si": 0.13, "share_of_its_oxygens_on_Hf": 0.65}, "V": {"effective_coordination_number": 3.65, "oxygen_bond_angstrom": 1.703, "share_of_its_oxygens_on_Si": 0.22, "share_of_its_oxygens_on_Hf": 0.61}}, "Si_O_Si_bridges": 43, "oxygens_on_one_Si": 10, "O_O_bonds": 0}, "structure_from_the_learned_potentials": {"cell_angstrom": [10.5, 10.5, 32.0], "elements": "O Si O O O O O O Si Si O O O Si O O O Si O O Si O O O Si Si O Si Si Si Si O O O O O O Si Si O Si O Si O O O O O Si Si O O O Si O O O Si O O Si O Si O O Si Si O O O O O Hf O O O Hf O O O O O O O O O Hf O Hf O O O O O O O Hf O O O O O Hf O Hf O O O Hf O Hf Hf Hf O O O Hf O Hf Hf O O O Hf Hf O Hf O Hf O O Hf O O O Hf O Hf Hf Hf O Hf O O V V O O O O P P O O O O O V V O O O O O O O P O O O O O P O O O O O P V O O O V P O", "tags": "110000110001111101010001101100011000100010010101110001001001010101101000212111222211222212122122111221111212222212121111211221222122111112122111111111111111111111111111111111111111111111", "positions_angstrom": [[2.969, 7.085, 17.755], [0.824, 1.259, 9.358], [7.84, 9.416, 5.705], [8.157, 5.403, 7.495], [1.144, 0.239, 5.952], [3.814, 4.537, 5.692], [6.297, 8.618, 10.37], [6.537, 0.72, 9.797], [5.002, 1.686, 6.228], [2.759, 5.348, 6.655], [5.724, 2.92, 5.482], [5.222, 2.728, 10.353], [4.107, 9.828, 9.739], [2.814, 9.714, 10.74], [7.725, 6.765, 11.392], [2.929, 4.729, 11.285], [7.448, 3.324, 9.003], [9.036, 5.875, 11.165], [1.737, 1.59, 8.074], [6.855, 8.768, 12.906], [8.158, 5.497, 5.867], [0.932, 2.723, 5.754], [3.029, 6.828, 6.074], [9.173, 5.112, 9.78], [0.468, 8.047, 11.457], [9.995, 9.21, 8.758], [9.976, 8.719, 10.303], [3.338, 1.035, 13.044], [6.322, 9.556, 6.271], [4.019, 7.942, 6.689], [8.679, 4.283, 8.545], [5.174, 5.478, 10.036], [0.017, 6.49, 11.312], [1.177, 5.092, 6.554], [6.14, 9.698, 7.889], [0.122, 8.522, 5.709], [2.552, 0.786, 14.448], [4.744, 5.787, 8.551], [5.435, 4.437, 5.936], [9.903, 0.354, 8.807], [4.474, 5.409, 11.51], [5.652, 0.36, 5.611], [0.051, 3.935, 6.332], [8.186, 1.802, 16.076], [9.838, 3.474, 7.727], [2.675, 2.24, 12.193], [8.956, 8.503, 7.745], [3.316, 10.163, 12.216], [7.491, 9.598, 14.151], [6.233, 2.206, 9.158], [4.578, 7.365, 8.126], [5.369, 8.294, 5.857], [9.338, 4.465, 5.378], [6.444, 7.73, 11.725], [8.583, 6.984, 5.467], [2.973, 9.179, 6.599], [1.639, 0.234, 10.297], [1.333, 9.26, 6.556], [5.412, 1.902, 7.773], [9.462, 3.361, 14.225], [9.041, 8.372, 6.123], [5.03, 6.896, 12.029], [1.845, 1.586, 6.454], [6.842, 4.163, 16.454], [5.596, 4.886, 7.498], [1.879, 3.432, 11.462], [5.742, 9.821, 9.456], [3.397, 1.702, 6.045], [2.025, 8.296, 10.95], [3.217, 5.222, 8.238], [0.969, 8.95, 8.112], [6.674, 5.241, 5.238], [6.434, 7.77, 26.336], [6.607, 8.957, 17.752], [10.39, 6.031, 26.71], [1.179, 5.562, 22.969], [8.557, 7.948, 22.494], [9.244, 2.711, 23.076], [2.332, 9.528, 26.757], [5.137, 9.519, 26.706], [2.651, 4.272, 24.933], [10.431, 4.283, 24.746], [2.968, 9.365, 23.156], [2.959, 1.545, 20.35], [2.333, 6.022, 26.751], [7.907, 0.773, 24.945], [6.433, 0.771, 26.333], [7.579, 9.524, 26.763], [9.943, 4.504, 22.501], [10.438, 0.774, 24.749], [6.988, 10.065, 20.223], [10.383, 2.535, 26.7], [2.656, 0.772, 24.942], [8.845, 6.071, 23.119], [5.188, 7.764, 24.748], [7.909, 7.777, 24.952], [0.804, 8.895, 20.165], [1.393, 2.174, 22.749], [3.793, 4.344, 20.863], [5.18, 4.269, 24.74], [2.327, 2.527, 26.752], [4.441, 5.672, 19.108], [3.009, 0.721, 22.283], [6.246, 5.859, 21.296], [10.452, 4.05, 19.208], [10.439, 7.788, 24.757], [8.26, 7.47, 20.579], [7.903, 4.278, 24.94], [3.771, 6.022, 25.223], [7.574, 2.524, 26.751], [9.021, 6.027, 25.236], [1.183, 4.276, 26.329], [5.066, 7.457, 17.825], [5.186, 0.766, 24.745], [9.161, 9.716, 23.144], [5.136, 6.015, 26.702], [4.308, 6.496, 21.09], [5.725, 3.514, 19.261], [1.831, 7.554, 22.889], [10.224, 7.642, 14.9], [5.132, 2.522, 26.699], [0.812, 3.898, 12.627], [2.527, 7.637, 20.967], [1.189, 7.777, 26.34], [1.184, 0.776, 26.334], [3.576, 6.131, 22.921], [3.772, 9.523, 25.228], [7.579, 6.02, 26.761], [9.016, 2.528, 25.226], [5.749, 1.18, 17.405], [10.389, 9.535, 26.72], [3.767, 2.523, 25.222], [3.784, 2.487, 23.057], [1.157, 9.456, 15.609], [6.93, 6.249, 18.697], [7.098, 2.771, 17.79], [1.846, 10.246, 19.016], [6.429, 4.272, 26.328], [10.203, 0.952, 22.624], [9.025, 9.528, 25.24], [2.657, 7.775, 24.945], [2.475, 3.931, 22.462], [0.079, 7.907, 21.841], [8.734, 6.509, 15.989], [2.206, 1.379, 18.817], [5.753, 10.072, 16.829], [5.736, 6.731, 16.219], [4.862, 10.418, 21.488], [8.829, 3.623, 18.282], [5.184, 4.362, 12.521], [8.4, 0.265, 19.893], [10.052, 4.462, 13.324], [6.286, 10.03, 15.132], [0.226, 1.197, 15.232], [8.125, 1.083, 18.683], [6.593, 8.7, 22.276], [1.128, 5.316, 18.204], [7.202, 5.768, 15.723], [7.557, 5.98, 20.193], [1.132, 10.419, 21.595], [0.679, 7.67, 18.603], [0.225, 8.372, 13.012], [8.677, 8.854, 14.902], [0.733, 2.176, 18.959], [4.883, 1.514, 13.201], [9.458, 9.676, 19.707], [1.558, 0.396, 15.612], [10.394, 5.724, 14.037], [0.967, 2.711, 10.262], [8.985, 4.858, 20.592], [8.298, 0.547, 13.738], [1.012, 6.86, 16.247], [5.882, 9.379, 21.112], [7.097, 5.633, 14.144], [3.312, 3.36, 18.516], [0.856, 4.003, 21.068], [4.286, 9.251, 17.0], [7.191, 2.556, 12.231], [1.495, 6.742, 17.678], [5.638, 2.715, 12.089], [8.962, 4.658, 12.261], [5.215, 8.247, 20.227], [8.814, 1.108, 21.092], [9.106, 1.679, 14.77], [4.312, 4.105, 19.342], [2.164, 1.059, 16.838]]}, "structure_after_r2SCAN": {"cell_angstrom": [10.5, 10.5, 32.0], "elements": "O Si O O O O O O Si Si O O O Si O O O Si O O Si O O O Si Si O Si Si Si Si O O O O O O Si Si O Si O Si O O O O O Si Si O O O Si O O O Si O O Si O Si O O Si Si O O O O O Hf O O O Hf O O O O O O O O O Hf O Hf O O O O O O O Hf O O O O O Hf O Hf O O O Hf O Hf Hf Hf O O O Hf O Hf Hf O O O Hf Hf O Hf O Hf O O Hf O O O Hf O Hf Hf Hf O Hf O O V V O O O O P P O O O O O V V O O O O O O O P O O O O O P O O O O O P V O O O V P O", "tags": "110000110001111101010001101100011000100010010101110001001001010101101000212111222211222212122122111221111212222212121111211221222122111112122111111111111111111111111111111111111111111111", "positions_angstrom": [[3.209, 7.109, 17.605], [0.828, 1.253, 9.36], [7.84, 9.416, 5.705], [8.157, 5.403, 7.495], [1.144, 0.239, 5.952], [3.814, 4.537, 5.692], [6.273, 8.625, 10.366], [6.536, 0.722, 9.794], [5.002, 1.686, 6.228], [2.759, 5.348, 6.655], [5.724, 2.92, 5.482], [5.236, 2.752, 10.335], [4.1, 9.836, 9.633], [2.839, 9.697, 10.663], [7.744, 6.746, 11.302], [2.955, 4.731, 11.286], [7.448, 3.324, 9.003], [9.075, 5.874, 11.139], [1.737, 1.59, 8.074], [6.979, 8.755, 12.848], [8.158, 5.497, 5.867], [0.932, 2.723, 5.754], [3.029, 6.828, 6.074], [9.221, 5.076, 9.776], [0.524, 8.044, 11.405], [9.995, 9.21, 8.758], [9.993, 8.728, 10.299], [3.46, 0.993, 12.951], [6.322, 9.556, 6.271], [4.019, 7.942, 6.689], [8.679, 4.283, 8.545], [5.181, 5.476, 10.032], [0.053, 6.499, 11.259], [1.177, 5.092, 6.554], [6.14, 9.698, 7.889], [0.122, 8.522, 5.709], [2.748, 0.691, 14.368], [4.744, 5.787, 8.551], [5.435, 4.437, 5.936], [9.903, 0.354, 8.807], [4.498, 5.41, 11.514], [5.652, 0.36, 5.611], [0.051, 3.935, 6.332], [8.414, 1.713, 15.982], [9.838, 3.474, 7.727], [2.773, 2.215, 12.14], [8.956, 8.503, 7.745], [3.411, 10.129, 12.111], [7.642, 9.62, 14.055], [6.239, 2.205, 9.149], [4.578, 7.365, 8.126], [5.369, 8.294, 5.857], [9.338, 4.465, 5.378], [6.486, 7.72, 11.702], [8.583, 6.984, 5.467], [2.973, 9.179, 6.599], [1.648, 0.218, 10.278], [1.333, 9.26, 6.556], [5.412, 1.902, 7.773], [9.536, 3.422, 14.244], [9.041, 8.372, 6.123], [5.068, 6.894, 12.029], [1.845, 1.586, 6.454], [7.099, 4.137, 16.266], [5.596, 4.886, 7.498], [1.934, 3.404, 11.45], [5.739, 9.825, 9.445], [3.397, 1.702, 6.045], [2.069, 8.269, 10.859], [3.217, 5.222, 8.238], [0.969, 8.95, 8.112], [6.674, 5.241, 5.238], [6.612, 7.776, 26.2], [6.835, 8.997, 17.607], [10.568, 6.038, 26.573], [1.386, 5.581, 22.855], [8.782, 7.956, 22.367], [9.434, 2.71, 22.944], [2.51, 9.534, 26.62], [5.315, 9.526, 26.57], [2.829, 4.279, 24.796], [10.609, 4.29, 24.61], [3.182, 9.37, 23.018], [3.158, 1.633, 20.275], [2.511, 6.028, 26.614], [8.084, 0.78, 24.809], [6.61, 0.777, 26.196], [7.756, 9.53, 26.626], [10.162, 4.503, 22.398], [10.615, 0.781, 24.613], [7.225, 10.104, 20.108], [10.56, 2.541, 26.564], [2.834, 0.779, 24.805], [9.066, 6.076, 22.98], [5.365, 7.771, 24.611], [8.087, 7.784, 24.815], [1.042, 8.943, 20.047], [1.591, 2.207, 22.636], [4.042, 4.362, 20.725], [5.358, 4.276, 24.604], [2.504, 2.533, 26.615], [4.671, 5.694, 18.963], [3.226, 0.734, 22.184], [6.481, 5.9, 21.154], [10.676, 4.104, 19.102], [10.617, 7.795, 24.62], [8.501, 7.497, 20.439], [8.081, 4.285, 24.803], [3.949, 6.028, 25.087], [7.752, 2.53, 26.615], [9.199, 6.034, 25.099], [1.361, 4.282, 26.193], [5.298, 7.5, 17.741], [5.364, 0.772, 24.608], [9.356, 9.734, 22.995], [5.314, 6.022, 26.565], [4.525, 6.516, 20.967], [5.978, 3.556, 19.12], [2.036, 7.55, 22.758], [10.384, 7.673, 14.856], [5.31, 2.529, 26.562], [0.866, 3.825, 12.619], [2.755, 7.654, 20.832], [1.367, 7.784, 26.203], [1.361, 0.783, 26.198], [3.791, 6.128, 22.776], [3.95, 9.529, 25.092], [7.756, 6.027, 26.624], [9.194, 2.534, 25.09], [5.941, 1.226, 17.311], [10.566, 9.542, 26.584], [3.945, 2.53, 25.085], [3.987, 2.508, 22.923], [1.243, 9.478, 15.55], [7.17, 6.275, 18.559], [7.336, 2.797, 17.678], [2.117, 10.31, 18.908], [6.607, 4.278, 26.192], [10.407, 0.975, 22.502], [9.203, 9.534, 25.104], [2.835, 7.782, 24.808], [2.698, 3.947, 22.331], [0.303, 7.937, 21.701], [8.909, 6.519, 15.886], [2.445, 1.451, 18.734], [5.948, 10.123, 16.726], [5.938, 6.735, 16.138], [5.067, 10.431, 21.331], [9.047, 3.652, 18.171], [5.205, 4.356, 12.519], [8.637, 0.284, 19.747], [10.15, 4.48, 13.308], [6.437, 10.09, 15.014], [0.415, 1.21, 14.962], [8.34, 1.092, 18.534], [6.802, 8.713, 22.129], [1.372, 5.363, 18.111], [7.377, 5.777, 15.604], [7.798, 6.008, 20.058], [1.361, 10.448, 21.469], [0.937, 7.735, 18.461], [0.34, 8.383, 12.958], [8.821, 8.885, 14.819], [0.966, 2.239, 18.847], [5.011, 1.457, 13.089], [9.69, 9.696, 19.55], [1.695, 0.405, 15.502], [10.568, 5.745, 13.966], [0.994, 2.691, 10.263], [9.214, 4.88, 20.476], [8.44, 0.554, 13.584], [1.231, 6.867, 16.126], [6.103, 9.404, 20.968], [7.236, 5.721, 14.017], [3.576, 3.357, 18.382], [1.084, 4.038, 20.944], [4.491, 9.295, 16.929], [7.27, 2.622, 12.144], [1.734, 6.779, 17.556], [5.707, 2.736, 12.05], [9.046, 4.69, 12.264], [5.445, 8.279, 20.063], [9.074, 1.147, 20.92], [9.262, 1.673, 14.629], [4.556, 4.134, 19.209], [2.256, 1.117, 16.704]]}, "run_times": ["melt and quench of 2 cells with the learned potential PET-MAD, 64 runs (186 atoms): 2,482 to 6,458 s each on 4 vCPUs (AMD EPYC, Intel Xeon).", "r²SCAN relaxation, 127 runs (186 atoms): 178 to 1,046 s each on 16 vCPUs (AMD EPYC, Intel Xeon).", "HSE06 single point, 4 runs (186 atoms): 775 to 1,343 s each on 16 vCPUs (AMD EPYC, Intel Xeon)."]}